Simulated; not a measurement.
{"formula": "Ta2IrS6", "space_group": "C2/m", "property": "electric field gradients and quadrupole couplings", "method": {"name": "r²SCAN+rVV10", "program": "dft", "known_error": "These runs use's own PAW data, which differ from the ground state's."}, "notes": ["The gradients are for atoms at rest. Vzz is the tensor's principal value of largest size. A coupling is the size of eQVzz/h, for the isotope's tabulated quadrupole moment Q (Stone, IAEA, INDC(NDS)-0833, 2021). A site's number counts its element's sites in the structure's order.", "Spin–orbit coupling is left out, which can move the gradients at and beside Ir and Ta. In our tests it moved some heavy elements' by next to nothing, and Bi's in Bi₂Se₃ by over half."], "caution": "Some of these results are doubtful; see the notes after them.", "values": {"sites": {"Ir": {"Vzz_1e21_V_per_m2": 11.6, "asymmetry": 0.05, "Vzz_axis": "at 73° to its shortest bond (to S)", "isotope": "191Ir", "quadrupole_coupling_size_MHz": 229, "highest_NQR_line_MHz": 115}, "Ta": {"Vzz_1e21_V_per_m2": -18.2, "asymmetry": 0.55, "isotope": "181Ta", "quadrupole_coupling_size_MHz": 1397, "highest_NQR_line_MHz": 290}, "S1": {"Vzz_1e21_V_per_m2": 13.7, "asymmetry": 0.17, "isotope": "33S", "quadrupole_coupling_size_MHz": 22.9, "highest_NQR_line_MHz": 11.5}, "S2": {"Vzz_1e21_V_per_m2": -1.51, "asymmetry": 0.64, "isotope": "33S", "quadrupole_coupling_size_MHz": 2.54, "highest_NQR_line_MHz": 1.35}, "S3": {"Vzz_1e21_V_per_m2": -13.0, "asymmetry": 0.3, "isotope": "33S", "quadrupole_coupling_size_MHz": 21.9, "highest_NQR_line_MHz": 11.1}}}, "structure": {"cell": {"a": 12.259, "b": 3.413, "c": 9.673, "beta": 119.26}, "sites": [["Ir", "2a", 0, 0, 0], ["Ta", "4i", 0.3461, 0, 0.6925], ["S", "4i", -0.0063, 0, 0.247], ["S", "4i", 0.322, 0, 0.4143], ["S", "4i", 0.3443, 0, 0.9356]], "relaxed_in": "r²SCAN+rVV10", "starting_structure": "a calculated one from the Alexandria database"}, "ground_state": {"method": "r²SCAN+rVV10", "program": "dft", "energy_above_hull_meV_per_atom": 59, "magnetic_order": "none"}, "notes_on_the_results": {"notes": ["By Löwdin's projections in the DFT code, Ir's d orbitals hold 7.79 electrons, and dxy + dx²−y² − (dxz + dyz)/2 − dz² is +0.02, with z along the axis of Vzz. These counts move charge from anions to cations, so they compare only between sites with like neighbours, and to about 0.03 electron. A positive imbalance makes Vzz more positive, but uneven p orbitals, which aren't counted, often outweigh it.", "The gradient at Ir is less sure than the known error says.", "At Ta, S1, S2 and S3, a coarser mesh of k-points may change the gradient by up to a quarter, or by 0.04 × 10²¹ V/m² where it is small."]}, "run_times": {"this_property": ["r²SCAN+rVV10 single point with electric field gradients (9 atoms, 2,500 k-points): 40 s on 16 vCPUs (Intel Xeon).", "r²SCAN+rVV10 single point with electric field gradients on a coarser k-mesh as a check (9 atoms, 1,152 k-points): 1.7 min on 4 vCPUs (Intel Xeon).", "r²SCAN+rVV10 single point (9 atoms, 480 k-points): 12 s on 16 vCPUs (AMD EPYC).", "Together these used 21 vCPU-minutes."]}}